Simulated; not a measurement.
{"formula": "La4GaGe3", "space_group": "Pmm2", "property": "Bader charges", "method": {"name": "r²SCAN, with Bader's analysis of the density", "program": "our DFT code", "known_error": "In our tests on over 100 crystals, our DFT code's and VASP's mean charges of an element differed by 0.01 e in the median, and by about 0.3 e at most, in perchlorates, where our DFT code's match a calculation with all the electrons."}, "notes": ["Sites are numbered by element in the order of the structure's list, and are given only where an element's atoms differ by 0.05 e or more.", "A Bader charge is not an oxidation state: in a salt it's usually smaller, and in an alloy it also counts how the atoms share the space.", "Our own script averages the atoms' charges, and gives any maximum of the density on a bond between two like atoms of a non-metal or metalloid to those atoms.", "Electrons between the atoms, as in an electride, count as an atom's unless the density has a maximum there.", "The remaining notes are on the crystal's structure and ground state.", "r²SCAN can give a metal moments that are too large, or that the real one lacks, and can choose the wrong order."], "structure": {"cell": {"a": 4.163, "b": 4.573, "c": 11.476}, "sites": [["La", "1a", 0, 0, 0], ["La", "1b", 0, 0.5, 0.4996], ["La", "1c", 0.5, 0, 0.2822], ["La", "1d", 0.5, 0.5, 0.7816], ["Ga", "1a", 0, 0, 0.7104], ["Ge", "1b", 0, 0.5, 0.2148], ["Ge", "1c", 0.5, 0, 0.5695], ["Ge", "1d", 0.5, 0.5, 0.0674]], "relaxed_in": "r²SCAN", "starting_structure": "a calculated one from the Alexandria database"}, "values": {"mean_charges_e": {"La": 1.25, "Ga": -1.04, "Ge": -1.31}, "charges_of_unlike_sites_e": {"Ge1": -1.25, "Ge2": -1.45, "Ge3": -1.24}, "mean_basin_volumes_Å3": {"La": 26.1, "Ga": 26.9, "Ge": 29.0}}, "ground_state": {"method": "r²SCAN", "program": "our DFT code", "energy_above_hull_meV_per_atom": 40, "magnetic_order": "antiferromagnetic"}, "run_times": {"this_property": ["Our DFT code, r²SCAN single point with Bader charges (16 atoms, 216 k-points, spin-polarised): 2.3 min on 16 vCPUs (AMD EPYC)."]}}